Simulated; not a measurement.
{"title": "On fluorinated anatase TiO₂(101), with 10.3 F per nm², one Ti atom takes 2 acac in exchange for the surface's halide", "sort": "ligand exchange", "process": "A model of a step in thermal atomic layer etching. Materials and reagents are varied systematically, so this pair needn't be a known or workable etch.", "surface": "fluorinated anatase TiO₂(101), with 10.3 F per nm². The reacting atom is one of the top Ti atoms, chosen for its bonds to F. It starts with 4 O and 2 F as neighbours, of which 1 F is terminal.", "notation": "Each energy is that of its equation's right side less the left, so it's negative where energy is released. What isn't in square brackets is a gas. acac is acetylacetonate.", "series": [{"series": "On fluorides and fluorinated surfaces, a metal atom takes 2 acac in exchange for the surface's halide", "what_changes": "the surface", "here": "fluorinated anatase TiO₂(101), with 10.3 F per nm²"}, {"series": "On fluorinated anatase TiO₂(101), with 10.3 F per nm², one Ti atom takes 2 of an anionic ligand in exchange for the surface's halide", "what_changes": "the ligand", "here": "acac"}, {"series": "On fluorinated anatase TiO₂(101), with 10.3 F per nm², one Ti atom takes one acac after another", "what_changes": "their number", "here": 2}], "method": {"slab": "The slab was cut from the bulk crystal, with 4 corrugated layers, of which the lowest is held. Some of the top layer's O were each exchanged for two F, at places that were sought with the learned potential PET-MAD and ranked in r²SCAN+rVV10. Its back has the same ending, which is held too. For this record DFT relaxed all but the 42 held atoms of the slab's 156 (Ti₄₈O₈₄F₂₄), in a periodic cell of 11.33 by 10.25 Å at 90° (1.16 nm²) that is 35 Å high.", "dft": "Plane-wave PAW DFT in our DFT code, with a cutoff of 570 eV (around which the plane waves fade out), a 2×2 mesh of k-points shifted from Γ by 0.5 and 0.5 of a step, Gaussian smearing of 0.02 eV and a dipole correction. Each gas is one molecule in a box, at the same cutoff. Structures were converged on r²SCAN+rVV10's own forces, to 0.03 eV/Å unless a doubt says otherwise, by our optimiser, in which a learned potential only chooses the next point. Each energy is then a single point with a search for lower electronic states, magnetic ones included. The values in HSE06-D3(BJ), rev-vdW-DF2, RPBE and ωB97M-V are such single points on r²SCAN+rVV10's structures, and not those methods' own minima or saddles. RPBE has no dispersion term, so can put a state that dispersion binds, as it does a large adsorbed molecule, far too high.", "search": "Each changed surface was searched with the potential PET-MAD-S 1.6, learned from r²SCAN without spin, with D3(BJ) added, in 144 to 576 relaxations from random starts, short hot dynamics, ligands placed anew and hops of anions. Only forms in which every ligand is whole and bonded to the reacting atom, and no other metal atom has moved by over 1.6 Å, were counted. Those counts include a deeper search, from new starts and with more moves of anions, for the surface with 2 acac on its Ti atom and 2 F fewer and the surface without its Ti atom and 4 F. The vacancy was also searched without the limit on moves, which found nothing over 0.1 eV below the given form. More starts were then made from these states' forms and their relatives' (with other ligands, or more or fewer, on this slab or a like one), and most were first relaxed and ranked with a second learned potential. Such a start led DFT to the given form of [the surface without its Ti atom and 4 F]. This record's counts and times leave out that ranking, and the starts that weren't kept. Molecules' shapes and spins were searched with the learned potential OrbMol-v2. DFT relaxed the lowest one or few of each, and its own lowest is given. A lower form may exist."}, "known_errors": ["This sort missed our check against the temperatures at which chlorosilanes and TiCl₄ begin to etch fluoride powders, which tests only an order. Over 17 cases, the energy of an atom's whole removal from one flat face in r²SCAN+rVV10 put 28 of 38 like pairs (74%) in the measured order, where the mark was 75% and chance gives 50%. Those cases rest on seven slabs, and no other ligand or sort of surface was tested.", "A search with twice the effort and another seed led DFT to a form of one of the changed surfaces over 0.1 eV lower in 11 of 46 repeated cases (by up to 1.33 eV). Those repeats were made without any deeper search. On halides, slabs with 1.5 to 2.1 times the atoms changed 12 cases' energies by 0.076 eV on average (2.1% of their mean size), and by at most 0.22. VASP, on the same structures and where it found the same total moments, changed 26 cases' energies by 0.035 eV on average (1.3% of their mean size), and by at most 0.18. A finer k-mesh changed 24 cases' energies by 0.007 eV on average (0.2% of their mean size), and by at most 0.08.", "With two or more ligands on the atom, one search alone can miss a far lower form. ", "Molecules and crystals passed our check of the changes between like cases, against measured or tabulated enthalpies, which include the vibrations that these energies lack. r²SCAN+rVV10's mean errors, with their shares of the enthalpies' mean size, were 0.17 eV (5%) for 19 sublimations of halides, 0.10 eV (9%) for 13 gaseous dimers and adducts, 0.31 eV (33%) for 9 gas reactions that each exchange two to four F for Cl (half of it from InF₃ alone) and 0.33 eV (35%) for 4 reactions that form gaseous acetylacetonates. In the first two groups its values mostly lie above the enthalpies. On r²SCAN+rVV10's structures the four shares were 4, 8, 50 and 52% in HSE06-D3(BJ); 11, 10, 39 and 46% in rev-vdW-DF2; 43, 42, 41 and 53% in RPBE; 4, 5, 35 and 24% in ωB97M-V.", "Energies are electronic ones, extrapolated to no smearing, with no zero-point, thermal or entropy terms and no spin–orbit coupling. They hold for this slab and coverage, and the slab's size wasn't varied for this case.", "These are differences between minima. No barrier was calculated, nor any decomposition of the ligands, and each gas is the one written molecule, though some would condense or form larger ones."], "doubts": ["Some of these results are doubtful; see the notes after them."], "values": [{"quantity": "energy to take up the last ligand from its acid", "definition": "[the surface with 1 acac on its Ti atom and 1 F fewer] + Hacac → [the surface with 2 acac on its Ti atom and 2 F fewer] + HF", "eV": {"r²SCAN+rVV10": 0.26, "HSE06-D3(BJ)": 0.31, "rev-vdW-DF2": 0.33, "RPBE": 1.3, "ωB97M-V": 0.22}, "agreement": "The 4 methods with dispersion agree on the sign, and span 0.11 eV, or 42% of r²SCAN+rVV10's value. RPBE, without dispersion, has the same sign as r²SCAN+rVV10."}, {"quantity": "energy for the atom to leave with its ligands", "definition": "[the surface with 2 acac on its Ti atom and 2 F fewer] → [the surface without its Ti atom and 4 F] + TiF₂(acac)₂", "eV": {"r²SCAN+rVV10": 3.38, "HSE06-D3(BJ)": 3.41, "rev-vdW-DF2": 2.66, "RPBE": -0.29, "ωB97M-V": 3.33}, "agreement": "The 4 methods with dispersion agree on the sign, and span 0.75 eV, or 22% of r²SCAN+rVV10's value. RPBE, without dispersion, has the opposite sign to r²SCAN+rVV10."}, {"quantity": "energy for the atom to leave as its plain halide", "definition": "[the starting surface] → [the surface without its Ti atom and 4 F] + TiF₄", "eV": {"r²SCAN+rVV10": 3.5, "HSE06-D3(BJ)": 3.53, "rev-vdW-DF2": 2.78, "RPBE": 1.11, "ωB97M-V": 3.47}, "agreement": "The 4 methods with dispersion agree on the sign, and span 0.75 eV, or 21% of r²SCAN+rVV10's value. RPBE, without dispersion, has the same sign as r²SCAN+rVV10."}, {"quantity": "energy of the whole removal from this site", "definition": "[the starting surface] + 2 Hacac → [the surface without its Ti atom and 4 F] + TiF₂(acac)₂ + 2 HF", "eV": {"r²SCAN+rVV10": 3.42, "HSE06-D3(BJ)": 3.5, "rev-vdW-DF2": 2.9, "RPBE": 1.83, "ωB97M-V": 3.33}, "agreement": "The 4 methods with dispersion agree on the sign, and span 0.60 eV, or 18% of r²SCAN+rVV10's value. RPBE, without dispersion, has the same sign as r²SCAN+rVV10."}, {"quantity": "energy to take up the last ligand from another reagent", "definition": "[the surface with 1 acac on its Ti atom and 1 F fewer] + Sn(acac)₂ → [the surface with 2 acac on its Ti atom and 2 F fewer] + SnF(acac)", "eV": {"r²SCAN+rVV10": 0.03, "HSE06-D3(BJ)": 0.08, "rev-vdW-DF2": 0.07, "RPBE": 0.73, "ωB97M-V": 0.07}, "agreement": "The 4 methods with dispersion agree on the sign, and span 0.05 eV."}, {"quantity": "energy of the whole removal from this site by that reagent", "definition": "[the starting surface] + 2 Sn(acac)₂ → [the surface without its Ti atom and 4 F] + TiF₂(acac)₂ + 2 SnF(acac)", "eV": {"r²SCAN+rVV10": 2.96, "HSE06-D3(BJ)": 3.04, "rev-vdW-DF2": 2.37, "RPBE": 0.69, "ωB97M-V": 3.04}, "agreement": "The 4 methods with dispersion agree on the sign, and span 0.67 eV, or 23% of r²SCAN+rVV10's value. RPBE, without dispersion, has the same sign as r²SCAN+rVV10."}], "notes": ["Around the vacancy, 1 of the surface's own O has changed site. That state's energy includes this, on which the methods can differ much."], "states": {"about": "All of these are r²SCAN+rVV10's, unless a key names another method. An atom's number is its place in the cell, and a bonded neighbour is any atom within about 1.3 times the sum of the covalent radii. A slab's gap and edges are those of the whole thin slab at its k-points, surface states and underside included, so they aren't the material's own. Those points omit Γ, so they can overstate even the slab's gap, and serve only to compare states. Where a molecule has no bound empty level, its LUMO is a state of its box. The dipole is the whole cell's, and is positive where its positive end is on top. Numbers differ from state to state. Positions are those of the reacting atom, its ligands and their bonded neighbours, or of the atoms around a vacancy, with the vacuum along +z.", "each": [{"state": "the starting surface", "formula": "Ti₄₈O₈₄F₂₄", "bonded_neighbours_Å": {"Ti144": "F156 1.75, F150 1.99, O138 1.93, O137 1.93, O131 1.97, O118 2.07"}, "bonds_that_tie_it_to_the_surface_Å": {"Ti144": [1.93, 1.93, 1.97, 1.99, 2.07]}, "bader_charges_e": {"Ti144": 2.42}, "gap_eV": {"r²SCAN+rVV10": 2.98, "HSE06-D3(BJ)": 4.13}, "band_edges_from_the_vacuum_eV": {"r²SCAN+rVV10": {"highest_filled": -9.61, "lowest_empty": -6.63}, "HSE06-D3(BJ)": {"highest_filled": -10.48, "lowest_empty": -6.35}}, "dipole_e_Å": -0.02, "positions_Å": "O118 7.54 7.32 17.61; O131 7.54 4.38 18.50; O137 9.43 5.88 19.04; O138 5.65 5.88 19.03; Ti144 7.54 6.17 19.33; F150 7.54 8.07 19.91; F156 7.54 5.75 21.02"}, {"state": "the surface with 1 acac on its Ti atom and 1 F fewer", "formula": "Ti₄₈C₅H₇O₈₆F₂₃", "other_starts_relaxed_by_dft_lie_higher_by_eV": [0.64, 0.84], "bonded_neighbours_Å": {"Ti144": "O156 1.90, O138 1.91, O162 1.99, O137 2.07, O131 2.13, O118 2.18, F150 2.00"}, "bonds_that_tie_it_to_the_surface_Å": {"Ti144": [1.91, 2.0, 2.07, 2.13, 2.18]}, "ligands'_bonds_to_metal_atoms_Å": ["acac: O156–Ti144 1.90, O162–Ti144 1.99"], "rise_from_its_starting_place_Å": 0.22, "bader_charges_e": {"Ti144": 2.38, "O156": -1.17, "O162": -1.16, "sum over the ligands": -0.36}, "gap_eV": {"r²SCAN+rVV10": 1.96, "HSE06-D3(BJ)": 2.75}, "dipole_e_Å": 1.06}, {"state": "the surface with 2 acac on its Ti atom and 2 F fewer", "formula": "Ti₄₈C₁₀H₁₄O₈₈F₂₂", "other_starts_relaxed_by_dft_lie_higher_by_eV": [0.27, 0.37, 0.38], "bonded_neighbours_Å": {"Ti144": "O155 1.89, O138 1.98, O169 2.05, O161 2.05, O137 2.08, O131 2.19, F149 2.02"}, "bonds_that_tie_it_to_the_surface_Å": {"Ti144": [1.98, 2.02, 2.08, 2.19]}, "ligands'_bonds_to_metal_atoms_Å": ["acac: O155–Ti144 1.89, O161–Ti144 2.05", "acac: O169–Ti144 2.05, O175–Ti141 1.88"], "rise_from_its_starting_place_Å": 0.7, "bader_charges_e": {"Ti144": 2.39, "O155": -1.14, "O161": -1.17, "O169": -1.2, "O175": -1.17, "sum over the ligands": -0.82}, "gap_eV": {"r²SCAN+rVV10": 2.02, "HSE06-D3(BJ)": 2.82}, "band_edges_from_the_vacuum_eV": {"r²SCAN+rVV10": {"highest_filled": -5.97, "lowest_empty": -3.95}, "HSE06-D3(BJ)": {"highest_filled": -6.45, "lowest_empty": -3.63}}, "dipole_e_Å": 1.71, "positions_Å": "O131 7.54 4.32 18.59; O137 9.38 5.84 19.15; O138 5.72 5.83 19.17; Ti141 11.25 6.19 19.29; Ti144 7.50 5.97 20.03; F149 7.51 7.98 19.87; O155 7.51 4.42 21.11; C156 7.20 4.12 22.33; C157 7.67 2.78 22.77; C158 6.46 4.96 23.13; C159 5.95 6.18 22.63; C160 5.04 7.01 23.48; O161 6.23 6.63 21.49; H162 7.13 2.01 22.20; H163 7.50 2.62 23.83; H164 8.73 2.66 22.52; H165 6.19 4.64 24.13; H166 4.24 6.39 23.88; H167 4.63 7.83 22.90; H168 5.60 7.41 24.33; O169 8.82 6.55 21.47; C170 9.20 7.42 22.30; C171 8.32 8.53 22.78; C172 10.53 7.34 22.81; C173 11.53 6.60 22.24; C174 12.91 6.61 22.81; O175 11.38 5.90 21.15; H176 8.86 9.47 22.71; H177 8.09 8.36 23.83; H178 7.40 8.59 22.20; H179 10.78 7.98 23.65; H180 12.92 7.04 23.81; H181 13.55 7.21 22.15; H182 13.32 5.61 22.80"}, {"state": "Hacac", "formula": "C₅H₈O₂", "bonded_neighbours_Å": {"H1": "O8 1.03"}, "bader_charges_e": {"H1": 0.65, "O8": -1.2}}, {"state": "HF", "formula": "HF", "bonded_neighbours_Å": {"H1": "F2 0.92"}, "bader_charges_e": {"H1": 0.72, "F2": -0.72}}, {"state": "the surface without its Ti atom and 4 F", "formula": "Ti₄₇O₈₄F₂₀", "other_starts_relaxed_by_dft_lie_higher_by_eV": [0.09, 0.11, 0.27], "bonded_neighbours_Å": {"F151": "Ti123 1.98, Ti141 2.00", "O138": "Ti121 1.79, Ti140 1.85", "O118": "Ti124 1.79, Ti108 1.86", "O131": "Ti123 1.77, Ti121 1.84", "Ti123": "O131 1.77, O111 1.88, O115 1.97, O130 2.08, F151 1.98, F147 1.98", "Ti124": "O114 1.78, O118 1.79, O129 1.93, O127 1.93, O135 2.14", "Ti140": "O120 1.80, O137 1.84, O138 1.85, O134 1.94, O128 2.07", "Ti141": "F148 1.76, F151 2.00, F144 2.04, O134 1.86, O130 1.89, O117 2.06"}, "gap_eV": {"r²SCAN+rVV10": 2.94, "HSE06-D3(BJ)": 4.1}, "dipole_e_Å": 0.5, "positions_Å": "O118 18.85 7.41 17.59; Ti123 9.31 3.95 18.30; Ti124 18.87 9.12 18.12; O131 7.54 3.99 18.49; O138 16.89 5.73 19.19; Ti140 15.12 6.24 19.05; Ti141 11.41 6.06 19.31; F151 9.44 5.80 19.01"}, {"state": "TiF₂(acac)₂", "formula": "TiC₁₀H₁₄O₄F₂", "bonded_neighbours_Å": {"Ti1": "F2 1.78, F3 1.78, O10 1.96, O18 1.96, O4 2.07, O24 2.07"}, "bader_charges_e": {"Ti1": 2.44, "F2": -0.63, "F3": -0.63, "O4": -1.22, "O10": -1.2, "O18": -1.2, "O24": -1.22}, "homo_lumo_gap_eV": {"r²SCAN+rVV10": 3.26, "HSE06-D3(BJ)": 4.15}, "positions_Å": "Ti1 11.09 9.17 8.34; F2 11.87 10.40 7.30; F3 11.41 7.71 7.38; O4 10.66 10.64 9.72; C5 11.07 10.82 10.91; C6 10.40 11.91 11.69; C7 12.11 10.07 11.48; C8 12.85 9.14 10.76; C9 14.03 8.46 11.36; O10 12.60 8.83 9.54; H11 10.78 11.98 12.70; H12 9.32 11.73 11.70; H13 10.56 12.86 11.17; H14 12.40 10.28 12.50; H15 13.88 7.38 11.31; H16 14.21 8.77 12.38; H17 14.92 8.67 10.75; O18 9.31 9.58 7.64; C19 8.12 9.47 8.11; C20 7.05 10.12 7.29; C21 7.82 8.78 9.28; C22 8.79 8.05 9.99; C23 8.38 7.20 11.15; O24 10.01 8.04 9.69; H25 7.28 11.19 7.20; H26 6.06 9.99 7.73; H27 7.07 9.71 6.28; H28 6.79 8.73 9.59; H29 7.32 7.27 11.37; H30 8.96 7.50 12.03; H31 8.64 6.16 10.94"}, {"state": "TiF₄", "formula": "TiF₄", "bonded_neighbours_Å": {"Ti1": "F4 1.75, F5 1.75, F3 1.75, F2 1.75"}, "bader_charges_e": {"Ti1": 2.42, "F5": -0.61}}, {"state": "Sn(acac)₂", "formula": "SnC₁₀H₁₄O₄", "bonded_neighbours_Å": {"Sn1": "O8 2.15, O22 2.15, O2 2.26, O16 2.26"}, "bader_charges_e": {"Sn1": 1.45, "O22": -1.25}}, {"state": "SnF(acac)", "formula": "SnC₅H₇O₂F", "bonded_neighbours_Å": {"Sn1": "F2 1.96, O9 2.13, O3 2.13"}, "bader_charges_e": {"Sn1": 1.44, "F2": -0.76, "O9": -1.25}}]}, "notes_on_the_results": {"doubts": ["In the surface with 2 acac on its Ti atom and 2 F fewer the ligands come within 2.6 Å of their periodic images, so its energy is that of a crowded layer."]}, "run_times": ["r²SCAN+rVV10 relaxation in our DFT code, with the learned potential PET-MAD choosing the steps, 16 runs (151 to 182 atoms): 128 to 673 s each on 16 vCPUs (AMD EPYC, AMD EPYC 9755, Intel Xeon).", "r²SCAN+rVV10 single point in our DFT code, with a search for lower electronic states, 16 runs (151 to 182 atoms): 358 to 1,608 s each on 16 vCPUs (AMD EPYC, AMD EPYC 9755, Intel Xeon).", "search for low forms with the learned potential PET-MAD and D3(BJ), 7 runs (151 to 182 atoms): 2,053 to 4,584 s each on 16 vCPUs (AMD EPYC, Intel Xeon).", "search for low forms with the learned potential PET-MAD and D3(BJ) (156 atoms): 3,564 s on 32 vCPUs (AMD EPYC).", "rev-vdW-DF2 single point in our DFT code, with a search for lower electronic states, 5 runs (151 to 182 atoms): 211 to 424 s each on 16 vCPUs (AMD EPYC, AMD EPYC 9755, Intel Xeon).", "RPBE single point in our DFT code, with a search for lower electronic states, 5 runs (151 to 182 atoms): 202 to 353 s each on 16 vCPUs (AMD EPYC, AMD EPYC 9755).", "HSE06-D3(BJ) single point in our DFT code, with a search for lower electronic states, 3 runs (156 to 182 atoms): 47 to 48 s each on one H200.", "ωB97M-V single point in our DFT code, with a search for lower electronic states, 3 runs (156 to 182 atoms): 125 to 166 s each on one H200.", "search for a molecule's low forms with the learned potential OrbMol-v2, 6 runs (2 to 31 atoms): 13 to 932 s each on 8 vCPUs (AMD EPYC, Intel Xeon).", "r²SCAN+rVV10 relaxation of a molecule in our DFT code, with the learned potential OrbMol-v2 choosing the steps, 6 runs (2 to 31 atoms): 12 to 823 s each on 16 vCPUs (AMD EPYC).", "r²SCAN+rVV10 single point of a molecule in our DFT code, with a search for lower electronic states, 4 runs (2 to 16 atoms): 32 to 60 s each on 8 vCPUs (AMD EPYC).", "rev-vdW-DF2 single point of a molecule in our DFT code, with a search for lower electronic states, 4 runs (2 to 16 atoms): 18 to 34 s each on 8 vCPUs (AMD EPYC).", "RPBE single point of a molecule in our DFT code, with a search for lower electronic states, 4 runs (2 to 16 atoms): 9 to 20 s each on 8 vCPUs (AMD EPYC).", "HSE06-D3(BJ) single point of a molecule in our DFT code, with a search for lower electronic states, 5 runs (5 to 31 atoms): 11 to 19 s each on one H200.", "ωB97M-V single point of a molecule in our DFT code, with a search for lower electronic states, 5 runs (5 to 31 atoms): 10 to 29 s each on one H200.", "HSE06-D3(BJ) single point of a molecule in our DFT code, with a search for lower electronic states (2 atoms): 19 s on 8 vCPUs (AMD EPYC).", "ωB97M-V single point of a molecule in our DFT code, with a search for lower electronic states (2 atoms): 66 s on 8 vCPUs (AMD EPYC).", "HSE06-D3(BJ) single point in our DFT code, with a search for lower electronic states, 2 runs (151 atoms): 55 s each on one H100.", "ωB97M-V single point in our DFT code, with a search for lower electronic states, 2 runs (151 atoms): 136 to 137 s each on one H100.", "r²SCAN+rVV10 single point of a molecule in our DFT code, with a search for lower electronic states, 2 runs (29 to 31 atoms): 47 to 96 s each on 16 vCPUs (AMD EPYC, Intel Xeon).", "rev-vdW-DF2 single point of a molecule in our DFT code, with a search for lower electronic states, 2 runs (29 to 31 atoms): 32 to 49 s each on 16 vCPUs (AMD EPYC).", "RPBE single point of a molecule in our DFT code, with a search for lower electronic states, 2 runs (29 to 31 atoms): 17 to 52 s each on 16 vCPUs (AMD EPYC)."]}